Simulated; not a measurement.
{"material": "amorphous SiO₂/largely crystalline HfO₂ with an oxide layer of 50% La and 50% Na, at 10.9×10¹⁴ cations/cm²", "family": "thinner and thicker dipole layers between amorphous silica and largely crystalline hafnia", "design": {"dopant": "Na", "codopant": "La", "share": 50, "cations": 12}, "added_cations_1e14_per_cm2": {"La": 5.44, "Na": 5.44}, "method": "Learned potentials made this structure. NEP89 quenched the two films, and PET-MAD relaxed them, and then, with every mass set to 25 u, melted the middle of the stack at 5000 K, held it at 3200 K for 4.5 ps, cooled it to 1400 K in 9 ps and then to 100 K, and relaxed it. r²SCAN at 500 eV (PAW, Γ point, dipole correction) then relaxed it for up to 12 steps, towards 0.12 eV/Å. Atoms tagged 0 stayed where the potentials put them, and those tagged 2 moved as one body. The undoped stacks' and crystalline oxides' values were calculated beforehand in the DFT code, with the same PAW files. A threshold shift is the vacuum step of a blank, which is the same stack with a layer of HfO₂, less this stack's. The blank's layer has as many cations as this one. What HSE06 adds to the blank is taken from a blank with eight. No cell was tested for whether bonds still join the silica to the hafnia.", "check_against_measurements": "At this dose the method failed its check. With La, Al and Y, mean shifts from the blank were 0.37 V off, where predicting no shift gives 0.29, though the three came out in the measured order. From the stack with no layer, which wasn't the check's zero, they were 0.20 V off. The measured values were interpolated or scaled from other doses, and the other elements and quantities are unchecked at this one. Measured with La alone, in other stacks: −55 mV for each 10¹⁴/cm² (Suarez-Segovia et al., IEEE Electron Device Letters), and −0.35 V from a cap of unknown dose (Sato et al., VLSI Symposium 2008). No measured shift was compared for Na.", "limits": "There is no silicon channel, gate metal or fixed charge, and the layer was put at the interface by hand. The potentials have no explicit long-range electrostatics. PET-MAD's energies favour large dipoles more than r²SCAN's do, so it probably exaggerates differences between layers. The slab's free faces can set its gap. The melt's height is fixed by an assumed volume for each oxide, which the added thickness mostly repeats.", "note": "This is one small glass. Its step scatters from glass to glass by 0.6 to 1.2 V, depending on the layer, so only the mean of many is a prediction. A state's shares are as the DFT code divides it among the atoms, and another division would give other shares.", "zero_of_the_shifts": "The blank only adds HfO₂ to HfO₂, which should shift nothing, yet its vacuum step lies 0.41 ± 0.05 V from that of the stack with no layer, for an unknown cause. So the zero of these shifts is unsure by about that much, and those from the blank were mostly more negative than the measured ones.", "threshold_shift_of_all_cells_V": {"mean": -1.613, "standard_error": 0.081, "cells": 126, "mean_from_the_stack_with_no_layer": -1.198}, "r2SCAN": {"vacuum_step_hafnia_less_silica_eV": -0.39, "slab_gap_eV": 3.898, "highest_filled_state_shares": {"Si": 0.0, "O": 0.85, "Hf": 0.0, "Na": 0.01, "La": 0.14}, "lowest_empty_state_shares": {"Si": 0.1, "O": 0.57, "Hf": 0.01, "Na": 0.14, "La": 0.19}, "threshold_shift_V": -1.194, "largest_force_left_eV_per_angstrom": 0.095, "dopants": {"La": {"effective_coordination_number": 4.34, "oxygen_bond_angstrom": 2.36, "share_of_its_oxygens_on_Si": 0.65, "share_of_its_oxygens_on_Hf": 0.3}, "Na": {"effective_coordination_number": 4.0, "oxygen_bond_angstrom": 2.341, "share_of_its_oxygens_on_Si": 0.74, "share_of_its_oxygens_on_Hf": 0.26}}, "Si_O_Si_bridges": 39, "oxygens_on_one_Si": 18, "O_O_bonds": 0}, "structure_from_the_learned_potentials": {"cell_angstrom": [10.5, 10.5, 30.0], "elements": "Si Si O O O O O Si O O Si O O O Si O O O Si O O Si Si O O O O Si O O O O Si O Si O Si O Si O O O O O Si O Si Si Si O O Si Si O O O O O O Si O O O O O Si O Si Si O Si O O O O Hf O Hf Hf Hf O O O O O O Hf Hf Hf O O O Hf Hf Hf O O O O O Hf O O O O Hf Hf O O Hf O Hf O O O Hf Hf O O O Hf Hf O O Hf O Hf Hf O Hf O Hf O O O O O O O O O O O O Na Na O La O O La O O O Na La La Na Na O La Na La O O O O O", "tags": "000111010100000011001001000110110001111011011111100000000101101100010110222122122112112112122112112122221111222212121212121111222122111111112222111111111111111111111111", "positions_angstrom": [[7.484, 8.54, 6.202], [7.099, 0.85, 6.191], [1.597, 6.34, 5.86], [6.373, 9.644, 12.247], [5.737, 4.154, 12.231], [8.572, 0.321, 11.456], [4.735, 9.194, 8.868], [2.21, 10.393, 11.021], [6.748, 2.186, 5.324], [0.612, 0.087, 10.94], [2.865, 2.581, 6.327], [6.34, 3.605, 7.435], [8.898, 7.745, 6.249], [1.711, 3.65, 5.89], [1.023, 4.974, 6.501], [5.766, 0.5, 7.09], [4.589, 6.134, 10.908], [5.272, 2.118, 14.0], [5.43, 6.338, 5.966], [4.28, 2.982, 5.687], [7.671, 3.022, 13.778], [6.027, 9.98, 8.341], [9.657, 0.68, 8.021], [9.74, 2.808, 11.375], [5.428, 6.012, 7.581], [2.886, 7.628, 7.817], [1.308, 4.886, 8.103], [5.13, 4.674, 10.818], [1.056, 6.22, 10.585], [9.919, 5.189, 6.309], [6.634, 0.162, 9.681], [0.601, 9.993, 14.387], [6.574, 5.019, 8.217], [10.076, 2.051, 8.815], [5.82, 3.424, 5.894], [1.581, 3.161, 10.12], [6.928, 0.297, 11.305], [4.898, 0.208, 16.36], [1.865, 9.157, 13.789], [6.456, 7.503, 5.536], [6.491, 1.81, 11.648], [9.832, 4.574, 9.57], [7.07, 8.876, 7.75], [9.078, 7.454, 15.09], [6.28, 2.81, 12.979], [6.478, 4.706, 9.784], [8.136, 7.617, 16.44], [3.674, 0.599, 17.298], [9.676, 9.836, 10.7], [3.097, 2.569, 7.926], [2.08, 8.963, 5.73], [1.762, 10.338, 6.561], [2.645, 7.499, 6.212], [8.332, 1.097, 7.21], [2.472, 10.2, 8.005], [7.482, 9.965, 5.39], [10.321, 6.966, 8.26], [2.604, 8.969, 10.255], [4.007, 6.961, 5.522], [0.453, 5.749, 9.212], [4.063, 0.632, 18.942], [2.395, 1.121, 5.806], [9.421, 9.986, 9.093], [4.179, 3.507, 10.153], [0.201, 0.15, 6.89], [9.241, 6.435, 7.139], [7.943, 5.784, 7.83], [10.469, 3.111, 10.015], [3.154, 8.936, 8.738], [9.461, 8.451, 11.458], [2.985, 2.59, 9.573], [5.884, 4.93, 5.238], [5.604, 4.19, 22.746], [5.607, 7.69, 22.739], [8.132, 0.696, 22.94], [0.31, 7.64, 20.696], [8.129, 7.695, 22.937], [4.348, 0.69, 24.323], [5.426, 0.7, 20.633], [9.598, 4.192, 24.335], [2.878, 7.687, 22.93], [4.14, 7.899, 18.9], [6.738, 5.915, 21.078], [0.357, 0.703, 22.742], [0.282, 4.475, 13.858], [1.485, 5.89, 21.08], [4.349, 4.188, 24.328], [2.868, 5.914, 19.045], [2.757, 9.397, 19.451], [5.638, 2.442, 24.703], [3.168, 8.893, 14.69], [0.353, 4.19, 22.752], [9.598, 7.693, 24.324], [7.887, 5.786, 19.27], [0.146, 4.216, 20.566], [3.198, 2.436, 24.758], [1.549, 7.699, 19.123], [1.465, 0.694, 19.17], [0.389, 9.445, 24.686], [9.474, 6.182, 20.484], [1.766, 9.441, 23.219], [0.356, 7.689, 22.741], [2.882, 0.693, 22.932], [3.199, 9.438, 24.744], [1.472, 4.207, 19.01], [0.081, 0.707, 20.606], [8.038, 2.469, 19.281], [9.29, 0.728, 18.941], [8.448, 5.948, 24.756], [9.601, 0.694, 24.326], [5.608, 0.7, 22.744], [1.762, 2.44, 23.232], [1.497, 9.45, 21.111], [5.637, 9.441, 24.69], [6.74, 2.407, 21.052], [7.014, 5.943, 23.228], [2.753, 2.52, 19.349], [8.129, 4.193, 22.949], [3.969, 4.124, 19.041], [3.199, 5.943, 24.754], [5.431, 7.722, 20.596], [7.016, 9.445, 23.227], [1.493, 2.501, 21.037], [3.054, 1.094, 10.302], [7.977, 9.55, 19.226], [6.735, 0.676, 19.037], [4.346, 7.688, 24.318], [1.761, 5.937, 23.231], [8.45, 9.444, 24.755], [5.311, 4.188, 20.618], [0.388, 5.945, 24.702], [7.014, 2.444, 23.234], [4.24, 9.466, 20.874], [0.292, 2.351, 15.879], [6.788, 9.507, 21.059], [4.201, 2.376, 20.809], [9.23, 4.189, 19.073], [9.503, 2.434, 20.813], [8.032, 2.578, 17.296], [6.947, 7.714, 19.197], [8.45, 2.443, 24.762], [5.637, 5.942, 24.695], [0.39, 2.44, 24.705], [2.878, 4.189, 22.946], [2.184, 3.907, 16.136], [7.753, 2.797, 10.001], [8.254, 6.246, 17.325], [8.606, 9.215, 13.759], [2.576, 10.157, 12.567], [8.608, 0.51, 14.995], [4.312, 7.972, 16.453], [2.94, 2.033, 17.225], [6.669, 4.167, 19.134], [2.672, 9.785, 17.334], [5.89, 7.865, 10.84], [0.122, 0.434, 16.744], [10.346, 6.167, 12.68], [9.48, 4.242, 16.719], [2.801, 7.078, 11.556], [9.532, 9.254, 20.48], [6.772, 1.608, 15.848], [4.521, 0.025, 13.767], [9.976, 2.366, 13.691], [3.145, 6.068, 17.12], [1.372, 7.764, 13.14], [4.258, 6.022, 20.629], [8.681, 8.898, 17.393], [6.654, 8.025, 15.897]]}, "structure_after_r2SCAN": {"cell_angstrom": [10.5, 10.5, 30.0], "elements": "Si Si O O O O O Si O O Si O O O Si O O O Si O O Si Si O O O O Si O O O O Si O Si O Si O Si O O O O O Si O Si Si Si O O Si Si O O O O O O Si O O O O O Si O Si Si O Si O O O O Hf O Hf Hf Hf O O O O O O Hf Hf Hf O O O Hf Hf Hf O O O O O Hf O O O O Hf Hf O O Hf O Hf O O O Hf Hf O O O Hf Hf O O Hf O Hf Hf O Hf O Hf O O O O O O O O O O O O Na Na O La O O La O O O Na La La Na Na O La Na La O O O O O", "tags": "000111010100000011001001000110110001111011011111100000000101101100010110222122122112112112122112112122221111222212121212121111222122111111112222111111111111111111111111", "positions_angstrom": [[7.484, 8.54, 6.202], [7.099, 0.85, 6.191], [1.597, 6.34, 5.86], [6.312, 9.74, 12.211], [5.671, 4.252, 12.21], [8.54, 0.386, 11.412], [4.735, 9.194, 8.868], [2.183, 10.393, 10.997], [6.748, 2.186, 5.324], [0.581, 0.05, 10.905], [2.865, 2.581, 6.327], [6.34, 3.605, 7.435], [8.898, 7.745, 6.249], [1.711, 3.65, 5.89], [1.023, 4.974, 6.501], [5.766, 0.5, 7.09], [4.565, 6.183, 10.788], [5.192, 2.195, 13.921], [5.43, 6.338, 5.966], [4.28, 2.982, 5.687], [7.606, 3.125, 13.708], [6.027, 9.98, 8.341], [9.657, 0.68, 8.021], [9.776, 2.843, 11.373], [5.428, 6.012, 7.581], [2.886, 7.628, 7.817], [1.308, 4.886, 8.103], [5.099, 4.716, 10.767], [0.996, 6.172, 10.596], [9.919, 5.189, 6.309], [6.611, 0.202, 9.658], [0.645, 9.931, 14.36], [6.574, 5.019, 8.217], [10.076, 2.051, 8.815], [5.82, 3.424, 5.894], [1.589, 3.181, 10.099], [6.897, 0.382, 11.269], [5.043, 0.079, 16.096], [1.883, 9.118, 13.702], [6.456, 7.503, 5.536], [6.454, 1.899, 11.588], [9.801, 4.546, 9.503], [7.07, 8.876, 7.75], [9.237, 7.369, 14.817], [6.215, 2.89, 12.925], [6.477, 4.722, 9.782], [8.307, 7.524, 16.176], [3.827, 0.504, 17.036], [9.622, 9.841, 10.69], [3.097, 2.569, 7.926], [2.08, 8.963, 5.73], [1.762, 10.338, 6.561], [2.645, 7.499, 6.212], [8.332, 1.097, 7.21], [2.472, 10.2, 8.005], [7.482, 9.965, 5.39], [10.321, 6.966, 8.26], [2.6, 8.966, 10.249], [4.007, 6.961, 5.522], [0.425, 5.733, 9.21], [4.228, 0.533, 18.668], [2.395, 1.121, 5.806], [9.39, 9.977, 9.075], [4.176, 3.518, 10.129], [0.201, 0.15, 6.89], [9.241, 6.435, 7.139], [7.943, 5.784, 7.83], [10.483, 3.121, 9.998], [3.154, 8.936, 8.738], [9.321, 8.471, 11.442], [2.985, 2.593, 9.566], [5.884, 4.93, 5.238], [5.771, 4.138, 22.458], [5.773, 7.638, 22.452], [8.299, 0.645, 22.653], [0.468, 7.589, 20.415], [8.296, 7.643, 22.65], [4.514, 0.638, 24.036], [5.595, 0.642, 20.341], [9.764, 4.14, 24.048], [3.044, 7.635, 22.643], [4.288, 7.821, 18.628], [6.906, 5.865, 20.794], [0.524, 0.651, 22.454], [0.173, 4.515, 14.016], [1.656, 5.834, 20.79], [4.516, 4.136, 24.041], [3.026, 5.856, 18.776], [2.92, 9.325, 19.187], [5.804, 2.39, 24.416], [3.242, 8.776, 14.498], [0.52, 4.138, 22.465], [9.765, 7.641, 24.037], [8.048, 5.73, 19.002], [0.328, 4.167, 20.285], [3.365, 2.384, 24.47], [1.703, 7.644, 18.84], [1.622, 0.647, 18.894], [0.556, 9.393, 24.399], [9.637, 6.15, 20.192], [1.933, 9.389, 22.932], [0.522, 7.637, 22.454], [3.048, 0.641, 22.645], [3.366, 9.386, 24.457], [1.636, 4.142, 18.712], [0.25, 0.65, 20.336], [8.229, 2.423, 19.031], [9.434, 0.664, 18.705], [8.615, 5.896, 24.469], [9.768, 0.642, 24.039], [5.775, 0.648, 22.456], [1.929, 2.388, 22.944], [1.663, 9.401, 20.829], [5.804, 9.389, 24.403], [6.909, 2.352, 20.771], [7.181, 5.891, 22.941], [2.925, 2.469, 19.061], [8.296, 4.142, 22.662], [4.138, 4.072, 18.767], [3.366, 5.891, 24.467], [5.591, 7.659, 20.312], [7.183, 9.393, 22.94], [1.672, 2.457, 20.752], [3.031, 1.096, 10.279], [8.125, 9.493, 18.95], [6.889, 0.632, 18.724], [4.513, 7.636, 24.031], [1.928, 5.886, 22.944], [8.617, 9.392, 24.468], [5.477, 4.127, 20.335], [0.555, 5.893, 24.415], [7.18, 2.392, 22.946], [4.41, 9.403, 20.604], [0.476, 2.244, 15.725], [6.964, 9.462, 20.762], [4.372, 2.308, 20.511], [9.396, 4.149, 18.829], [9.686, 2.383, 20.549], [8.267, 2.566, 17.059], [7.092, 7.658, 18.903], [8.617, 2.391, 24.475], [5.804, 5.89, 24.408], [0.556, 2.388, 24.418], [3.045, 4.137, 22.659], [2.242, 3.844, 15.876], [7.82, 2.925, 10.083], [8.39, 6.157, 17.046], [8.421, 9.24, 13.707], [2.56, 10.204, 12.539], [8.539, 0.59, 14.815], [4.474, 7.87, 16.186], [3.173, 1.972, 16.951], [6.831, 4.115, 18.852], [2.797, 9.72, 17.076], [5.803, 7.961, 10.831], [0.278, 0.33, 16.586], [10.273, 6.2, 12.78], [9.73, 4.247, 16.456], [2.755, 7.017, 11.492], [9.695, 9.185, 20.184], [6.757, 1.757, 15.76], [4.517, 0.069, 13.687], [9.93, 2.381, 13.688], [3.301, 5.985, 16.851], [1.362, 7.777, 12.989], [4.427, 5.96, 20.356], [8.845, 8.809, 17.116], [6.858, 7.973, 15.549]]}, "run_times": ["melt and quench of 2 cells with the learned potential PET-MAD, 64 runs (168 atoms): 3,001 to 10,819 s each on 4 vCPUs (AMD EPYC, Intel Xeon).", "r²SCAN relaxation, 126 runs (168 atoms): 140 to 1,086 s each on 16 vCPUs (AMD EPYC, Intel Xeon).", "HSE06 single point, 4 runs (168 atoms): 629 to 934 s each on 16 vCPUs (AMD EPYC, Intel Xeon)."]}